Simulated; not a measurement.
{"formula": "LiAm2RuO6", "space_group": "P2_1/c", "property": "magnetic ordering temperature, exchange couplings and magnons", "method": {"name": "r²SCAN linear response, with a classical Monte Carlo", "program": "The DFT code and UppASD 6.0.2", "known_error": "On insulators it came within a fifth of the measured ordering temperature for 10 of 16 in our first test, but within a quarter for only 3 of 11 in a second, where it gave 0.5 to 5 times the measured one."}, "notes": ["The spins are turned slightly, with all the electrons free to relax, and the energy is mapped on E = −Σ J e·e over pairs of unit vectors, so a positive J favours parallel spins.", "The response is on a k-mesh of 432 points, with 212 empty bands and a smearing of 0.1 eV.", "The Curie–Weiss temperature is much rougher than an ordering temperature, and can have the wrong sign where couplings compete.", "An element's sites are numbered as they come in the structure.", "The remaining notes are on the crystal's structure and ground state.", "Nearly all the compounds of Am from which the hull is built are copies of like elements' compounds, so a missing competing phase is likelier than usual.", "A partly filled 5f shell has several states in r²SCAN, and a calculation can end in one that is up to 0.1 eV per atom above the lowest, with another gap and another ranking of the magnetic orders. In our tests against measurement, r²SCAN bound trivalent americium too weakly, by about 0.8 eV for each Am atom, and tetravalent by 0.4. So it can make americium divalent where it really isn't.", "The ground state's moments on americium are the spins alone, without the orbital moments that spin–orbit coupling brings. In trivalent americium, the usual kind, the orbital moment cancels the spin, so americium may really have no moment.", "r²SCAN puts the filled 5f levels of americium too high and the empty ones too low, so the real gap may be much wider than r²SCAN's, as it was by 1.5 to 2 eV in our tests of three dioxides.", "The magnetic orders were compared without spin–orbit coupling, which is strong on Ru, and can change which is lowest.", "r²SCAN can choose the wrong magnetic order, or give one to a crystal that really has none."], "structure": {"cell": {"a": 5.37, "b": 5.781, "c": 9.214, "beta": 125.02}, "sites": [["Li", "2a", 0, 0, 0], ["Am", "4e", 0.2397, 0.0734, 0.7494], ["Ru", "2d", 0.5, 0, 0.5], ["O", "4e", 0.1455, 0.1732, 0.4544], ["O", "4e", 0.2804, 0.7044, 0.4496], ["O", "4e", 0.3489, 0.0334, 0.2496]], "relaxed_in": "r²SCAN", "starting_structure": "a guess, made by putting other elements into another crystal's structure, with its cell estimated from like compounds, by learned potentials and a fit to DFT's volumes"}, "values": {"curie_temperature_K": null}, "ground_state": {"method": "r²SCAN", "program": "dft", "energy_above_hull_meV_per_atom": 25, "magnetic_order": "ferrimagnetic"}, "notes_on_the_results": {"notes": ["Because of the f moments of Am, none of the figures below is given as a value.", "In this calculation it has a gap of only 0.05 eV. That is judged on a k-mesh, between whose points so narrow a gap may close. Its spins are Am 5.72 and Ru 2.43 μB, with what they induce around them. The moments on O1 (0.15 μB), O2 (0.16 μB) and O3 (0.13 μB) count as induced, and not as spins. Spin–orbit coupling is left out, and the functional describes the f moments of Am badly, so what follows may be far from the truth.", "The chief couplings in meV, each with the first atom's number of such neighbours and how their spins lie: Am–Ru −37.4 (1 at 3.11 Å, opposed), −22.5 (1 at 3.28 Å, opposed), −27.9 (1 at 3.33 Å, opposed), −12.4 (1 at 3.82 Å, opposed); Am–Am +1.1 (1 at 3.86 Å, parallel), +1.6 (1 at 3.88 Å, parallel), −0.9 (2 at 3.88 Å, parallel), +2.9 (2 at 4.02 Å, parallel). They are chosen by strength, number and nearness, and the strongest left out is Am–Am +2.5 (1 at 6.21 Å, parallel), +0.1 (1 at 6.21 Å, parallel).", "All of one atom's couplings add up to: Am +119, Ru +188 meV. In such a sum each counts as positive where it favours this order. The model fades them out between 7 and 14 Å, and each sum is of the faded ones, though the chief couplings are given whole. In the model, parallel spins lie 134 meV per spin above this order, with the structure held.", "In the model this order is stable against every small turn, so no spiral, canting or other order lies lower.", "In a classical Monte Carlo (UppASD) it orders at 389 K, against 565 K in mean field. The Curie–Weiss temperature is −238 K for these classical spins. In a ferrimagnet the Curie–Weiss temperature describes only the susceptibility far above the transition, and says little about the transition itself.", "Magnons, by UppASD's linear spin-wave theory without anisotropy: their band is 152 meV wide, and the stiffness D of ħω = Dq² is 179 meV Å², the geometric mean of three principal values that run from 160 to 200. That is an exchange stiffness A of 5.5 pJ/m. The highest magnons lie above this calculation's gap of about 0.05 eV, though the theory assumes that they lie far below the electrons' own excitations. So their bandwidth may be far too high.", "With the same couplings, quantum spins that all had one S would have mean-field and Curie–Weiss temperatures (S + 1)/S times as large as these classical ones. But the model's moments differ in size, and if the real spins do too, no such factor holds."]}, "run_times": {"this_property": ["r²SCAN single point (20 atoms, 72 k-points, spin-polarised, light settings): 32 s on 16 vCPUs (Intel Xeon).", "r²SCAN single point with exchange couplings (20 atoms, 432 k-points, spin-polarised): 2.4 h on 32 vCPUs (Intel Xeon).", "UppASD, classical Heisenberg Monte Carlo temperature scan with the model's ground state and spin waves (6 spins and 848 couplings per cell, supercells of some thousands of spins): 23 s on 16 vCPUs (AMD EPYC).", "Together these used 78 vCPU-hours."]}}